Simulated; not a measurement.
{"formula": "LaHfF7", "space_group": "P2_1", "property": "electronic permittivity and Born charges", "method": {"name": "HSE06 perturbation theory, with the ions held, on the structure from r²SCAN", "program": "dft", "known_error": "In our tests of HSE06 on 19 crystals without moments, the electronic permittivity was typically 2% from the measured one, and at worst 35% too low."}, "notes": ["The indices and the reflectance, at normal incidence, hold well below the gap and above the vibrations, and the polarisability is by Clausius and Mossotti's relation. A single permittivity is a mean over directions, and the single index and the reflectance follow from the mean electronic permittivity. The principal indices are listed lowest first, and the birefringence is their spread.", "Tensors have x along a and y in the plane of a and b, and a Born tensor is that of the atom at its site's listed position, with a row for each direction of the field. An element's sites are numbered in the structure's order.", "The structure's stability wasn't tested in HSE06.", "The values leave out spin–orbit coupling.", "The remaining notes are on the crystal's structure and ground state.", "The gap of a halide in r²SCAN is typically 25 to 35% too narrow, by our tests."], "structure": {"cell": {"a": 6.344, "b": 5.887, "c": 8.525, "beta": 102.42}, "sites": [["La", "2a", 0.159, 0, 0.1879], ["Hf", "2a", 0.3097, 0.0101, 0.7233], ["F", "2a", 0.0704, 0.7851, 0.7126], ["F", "2a", 0.063, 0.6757, 0.0294], ["F", "2a", 0.1035, 0.2719, 0.7071], ["F", "2a", 0.2638, 0.0006, 0.4841], ["F", "2a", 0.3539, 0.0195, 0.9629], ["F", "2a", 0.4584, 0.7428, 0.2702], ["F", "2a", 0.459, 0.2719, 0.257]], "relaxed_in": "r²SCAN", "starting_structure": "a calculated one from the Materials Project"}, "values": {"electronic_permittivity": 2.1, "refractive_index": 1.45, "principal_refractive_indices": [1.448, 1.449, 1.456], "birefringence": 0.008, "reflectance_below_the_gap": 0.034, "electronic_polarisability_Å3_per_formula_unit": 9.99, "electronic_permittivity_tensor": [[2.1, 0, 0], [0, 2.1, 0], [0, 0, 2.12]], "born_charges_e": [{"site": "La", "mean": 4.13, "tensor": [[4.02, -0.05, 0.07], [-0.11, 4.11, -0.07], [0.02, 0.09, 4.25]]}, {"site": "Hf", "mean": 4.7, "tensor": [[4.76, -0.03, -0.13], [0.04, 4.62, -0.01], [-0.07, 0.04, 4.71]]}, {"site": "F1", "mean": -1.24, "tensor": [[-1.54, -0.85, 0.13], [-0.9, -1.46, 0.1], [0.13, 0.11, -0.72]]}, {"site": "F2", "mean": -1.27, "tensor": [[-0.87, -0.33, -0.34], [-0.35, -1.49, -0.75], [-0.3, -0.68, -1.45]]}, {"site": "F3", "mean": -1.24, "tensor": [[-1.49, 0.88, 0.15], [0.86, -1.51, -0.09], [0.15, -0.09, -0.72]]}, {"site": "F4", "mean": -1.31, "tensor": [[-0.65, 0.01, 0.06], [0, -0.63, -0.04], [0.05, -0.04, -2.65]]}, {"site": "F5", "mean": -1.19, "tensor": [[-0.9, -0.01, 0.45], [-0.01, -0.65, 0], [0.4, -0.02, -2.03]]}, {"site": "F6", "mean": -1.29, "tensor": [[-1.7, 0.97, -0.19], [0.95, -1.49, 0.16], [-0.19, 0.17, -0.7]]}, {"site": "F7", "mean": -1.28, "tensor": [[-1.62, -0.92, -0.19], [-0.95, -1.51, -0.19], [-0.19, -0.18, -0.69]]}]}, "ground_state": {"method": "r²SCAN", "program": "dft", "energy_above_hull_meV_per_atom": 27, "magnetic_order": "none"}, "run_times": {"this_property": ["HSE06 single point (18 atoms, 12 k-points): 22 s on 16 vCPUs (Intel Xeon).", "HSE06 DFPT permittivity and Born charges with their ground state (18 atoms, 12 k-points, further k-points of its own for the field's response): 2.2 min on 16 vCPUs (Intel Xeon).", "Together these used 42 vCPU-minutes."]}}